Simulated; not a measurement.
{"formula": "LaMnSi2", "space_group": "Cmcm", "property": "plasma frequency and Fermi velocity", "method": {"name": "r²SCAN", "program": "The DFT code and BoltzTraP2 26.3.1", "known_error": "In our tests on 28 metals, its plasma frequencies missed the measured ones by 13% in the median and were mostly too high, most of all in the magnets Fe and FeSn, at 1.7 and 2.6 times the measured."}, "notes": ["BoltzTraP2 interpolated the bands from 828 irreducible k-points. The sums over the Fermi surface are at 300 K, without spin–orbit coupling. The plasma frequency is Drude's, unscreened. All electrons are taken to have one mean free path λ, which isn't calculated. Correlations that make electrons heavier are left out.", "These are the figures of the magnetic order that is given, and can change much with that order.", "The remaining notes are on the crystal's structure and ground state.", "r²SCAN can give a metal moments that are too large, or that the real one lacks, and can choose the wrong order."], "values": {"plasma_frequency_eV": 2.32, "rms_fermi_velocity_1e5_m_per_s": 3.29, "resistivity_times_mean_free_path_1e-16_ohm_m2": 33.3, "lowest_plasma_frequency_eV": 1.78, "highest_plasma_frequency_eV": 2.77, "resistivity_times_mean_free_path_along_best_axis_1e-16_ohm_m2": 26.4, "resistivity_times_mean_free_path_along_worst_axis_1e-16_ohm_m2": 55.2}, "structure": {"cell": {"a": 4.267, "b": 17.693, "c": 4.159}, "sites": [["La", "4c", 0, 0.0995, 0.25], ["Mn", "4c", 0, 0.7508, 0.25], ["Si", "4c", 0, 0.3272, 0.25], ["Si", "4c", 0, 0.4668, 0.25]], "relaxed_in": "r²SCAN", "starting_structure": "a measured one from the Crystallography Open Database"}, "ground_state": {"method": "r²SCAN", "program": "dft", "energy_above_hull_meV_per_atom": 0, "magnetic_order": "antiferromagnetic"}, "notes_on_the_results": {"notes": ["The plasma frequency is 2.77 eV along c, 2.31 along a and 1.78 along b, with a root mean square of 2.32.", "The resistivity times λ is 26.4 × 10⁻¹⁶ Ω m² along a, 29.4 along c and 55.2 along b, with a harmonic mean of 33.3."]}, "run_times": {"this_property": ["r²SCAN single point with band energies, 8 runs (16 atoms, 288 k-points, spin-polarised): from 34 s (bands at 140 k-points) to 2.3 min (bands at 320 k-points) on 16 vCPUs, summing to 11 min.", "BoltzTraP2, band interpolation and Boltzmann transport, 4 runs (16 atoms, 16 bands): from 3 s (60 irreducible k-points) to 9 s (828 irreducible k-points) on 4 vCPUs (Intel Xeon), summing to 21 s.", "Together these used 3.0 vCPU-hours."]}}